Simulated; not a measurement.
{"formula": "Ac2CuSnO6", "space_group": "C2/m", "property": "band gap", "method": {"name": "HSE06, without phonons or spin–orbit coupling, but for the values that name the coupling", "program": "dft", "known_error": "In our tests on nine magnetic oxides of copper, HSE06's gap was always wider than the measured one, by 1.4 eV on average."}, "notes": ["Whether the gap is direct is judged in the zone of the magnetic cell, which is twice as large as the crystal's primitive cell and folds its bands.", "Excitations within a partly filled d shell can absorb light far below this gap.", "That is with the moments along c, and is only an estimate, since a magnet's band edges may be other states in the two methods.", "The remaining notes are on the crystal's structure and ground state.", "r²SCAN can choose the wrong magnetic order, or give one to a crystal that really has none."], "values": {"band_gap_eV": 3.6, "gap_type": "indirect", "least_direct_gap_eV": 3.75, "band_gap_with_spin_orbit_eV": 3.59, "sizes_of_the_largest_moments_within_atomic_spheres_μB": {"Cu": 0.76}}, "structure": {"cell": {"a": 10.215, "b": 5.594, "c": 5.69, "beta": 122.46}, "sites": [["Cu", "2a", 0, 0, 0], ["Ac", "4i", 0.2541, 0, 0.7673], ["Sn", "2d", 0, 0.5, 0.5], ["O", "4i", 0.2695, 0, 0.3488], ["O", "8j", 0.0468, 0.246, 0.8024]], "relaxed_in": "r²SCAN", "starting_structure": "a calculated one from the Alexandria database"}, "ground_state": {"method": "r²SCAN", "program": "dft", "energy_above_hull_meV_per_atom": 32, "band_gap_eV": 1.2, "band_gap_with_spin_orbit_eV": 1.19, "magnetic_order": "antiferromagnetic"}, "notes_on_the_results": {"notes": ["The gap with spin–orbit coupling is HSE06's, less the 0.01 eV that the coupling takes from the gap in r²SCAN on this structure.", "The remaining notes are on the crystal's structure and ground state.", "The crystal lies 32 meV per atom above another structure of this formula, one from our own calculations in space group P2_1/c."]}, "run_times": {"this_property": ["HSE06 single point with band energies (20 atoms, 24 k-points, bands at 7 k-points, spin-polarised): 28 s on 32 vCPUs (AMD EPYC)."]}}